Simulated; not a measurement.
{"title": "Selective deposition: a molecule's loss from a full layer of HexSH [hexanethiol] on bare Ru(0001), by H₂O [water]", "notation": "A star marks what is bound to the surface. Where an atom or a bond is called the face's, it may be the layer's.", "scope": "Only a few sorts of loss were searched, and “the by-product” is whatever leaves the layer. The co-reactant has to react within the layer. Any that splits elsewhere on the metal and diffuses in is left out. No other isomer of what leaves was searched.", "series": [{"series": "Selective deposition: a molecule's loss from a layer of HexSH [hexanethiol] on each surface, by H₂O [water]", "what_changes": "the surface"}, {"series": "Selective deposition: a molecule's loss from a layer of each inhibitor on bare Ru(0001), by H₂O [water]", "what_changes": "the inhibitor"}, {"series": "Selective deposition: a molecule's loss from a layer of HexSH [hexanethiol] on bare Ru(0001), by each co-reactant", "what_changes": "the co-reactant"}], "method": {"slab": "The slab was cut from the bulk crystal, with 4 atomic layers. The lowest 2 are held at the bulk's places. Its pattern was then repeated in a wider cell. It carries a layer of C₆H₁₃S from HexSH, held by S–Ru bonds (HexSH → C₆H₁₃S* + ½ H₂), with 9 in the cell, or 5.7 per nm². Learned potentials proposed that packing, and it's full by our own criterion. For each sort of loss up to three molecules were tried, from the half that the potential finds better held (or the nearest pairs, for a disulfide), and the easiest is given. A weaker one may go sooner, and the last ones later. For this record DFT relaxed all but the 50 held atoms of the slab's 280 (Ru₁₀₀C₅₄H₁₁₇S₉), in a periodic cell of 13.49 by 13.49 Å at 120° (1.57 nm²) that is 32.5 Å high.", "dft": "Plane-wave PAW DFT, with a cutoff of 540 eV (around which the plane waves fade out), a 2×2 mesh of k-points shifted from Γ by 0.5 and 0.5 of a step, Gaussian smearing of 0.2 eV and a dipole correction. Each gas is one molecule in a box, at the same cutoff. Structures were converged on r²SCAN+rVV10's own forces, to 0.03 eV/Å unless a doubt says otherwise, by our optimiser, in which a learned potential only chooses the next point. Each energy is then a single point with a search for lower electronic states, magnetic ones included. The values in optB88-vdW, rev-vdW-DF2 and RPBE are such single points on r²SCAN+rVV10's structures, and not those methods' own minima or saddles. RPBE has no dispersion term, so can put a state that dispersion binds, as it does a large adsorbed molecule, far too high.", "search_for_poses": "The bound state is the lowest unreacted one that the searches for reactions met, so only places near the reacting sites were tried.", "search_for_reactions": "The sorts of reaction were chosen by rule, from the molecule's groups and the face's sites. Each was searched with the potential PET-MAD (PET-MAD-S 1.6, learned from r²SCAN without spin), with D3(BJ) added, from many docked starts at a few sites of each kind, by climbing from half-made bonds and by driving them. DFT followed the likeliest paths of the likeliest sorts, going by their tops and by how firmly their products are held. A product is its own path's, and a lower one may lie at another site. A saddle has a negative curvature in DFT, and was followed down on both sides. No barrier was searched for between the gas, the bound state and a path's own start. A lower path, or another reaction altogether, may exist.", "warnings": "The optimiser's points go through the program's interface for dynamics, which can warn of a trajectory's energy whenever the search jumps to an unrelated structure. A real change of electronic state at a given structure shows against its single point, and is then listed as a doubt.", "states": "All of these are r²SCAN+rVV10's, unless a key names another method. An atom's number is its place in the cell, and a bonded neighbour is any atom within about 1.3 times the sum of the covalent radii, which at a saddle can be a mere contact. Energies count from the surface before the step, with any arriving gas far away. An imaginary wavenumber is from DFT's curvature along a direction that the optimiser's model gave, so its size is a lower limit. Where a molecule has no bound empty level, its LUMO is a state of its box. The dipole is the whole cell's, and is positive where its positive end is on top. Lists of vibrations hold the other atoms still, and so can give a smaller imaginary one. Positions are those of the molecule and the atoms that hold it, with the vacuum along +z."}, "known_errors": ["This method's transition states missed our check against measurements: r²SCAN+rVV10 put 18 of 19, mostly of small molecules on silicon and metals, lower against the gas than experiments do, and was off by 0.38 eV on average (76% of their mean size, or 3.7 decades in a rate at 250 °C), and rev-vdW-DF2 by 0.30 eV (59%). A second check judged r²SCAN+rVV10's mean errors by pass marks that we fixed beforehand. Its measurements are mostly of small molecules, and its desorptions mostly of weakly bound ones, near 200 K. The 55 free-energy barriers to desorption from metals were 22% off, mostly too high, which passes, but is no better than guessing one value for all (rev-vdW-DF2 was 30% off, mostly too low, and misses). Without Au and Ag r²SCAN+rVV10's error is 32%, which would miss. The 31 on bare oxides and graphite were 18% off, which passes (rev-vdW-DF2 was 29% off, and misses). The 20 prefactors of desorption were 1.5 decades off, mostly too high, which only just passes, but is no better than guessing one value for all. The 16 free-energy barriers to a first reaction on metals were 26% off, mostly too low, which misses (rev-vdW-DF2 was 26% off, mostly too low, and misses). The 14 free-energy barriers to a layer's decomposition on metals were 51% off, mostly too high, which misses, and is no better than guessing one value for all (rev-vdW-DF2 was 50% off, and misses). The worst was four times too high, in a perfect layer that left its fragments no free site, and 3 more layers gave no value. The 10 chances that a precursor reacts at a collision were 4.2 decades off, too high in 8, which misses, and is no better than guessing one value for all (rev-vdW-DF2 was 4.0 decades off, too high in 8, and misses). About half of those references are our estimates from the dose that saturates a face, whereas the calculation is for its best site. The 12 chances that H₂ or CH₄ reacts at a collision with a metal were 1.6 decades off, too high in 12, which passes (rev-vdW-DF2 was 1.0 decades off, too high in 10, and passes). The 43 full layers' densities were 27% off, which misses. On metals the outcome was right for 42 of 43 molecules that react on heating, and 18 of 27 that leave whole, which misses. Another 5 of its slowest cases hadn't ended. No rate was checked for a precursor of Mo, Ru or Hf, on a native oxide, or for any precursor on a layer.", "Outside the rates, energies are electronic ones, extrapolated to no smearing, with no zero-point, thermal or entropy terms and no spin–orbit coupling. They hold for this slab and coverage, and the slab's size wasn't varied for this case.", "The layer is one small, perfect patch, and its neighbours' rearranging adds noise to every energy. A molecule beside a gap, a step or an earlier loss may go much sooner. One that has made further bonds to the face or to its neighbours, which this layer leaves out, may go much later.", "These are calculated steps on ideal slabs, and no forecast of whether or where a film grows, even where the methods agree. A rule that we built on such steps called 22 of 50 published cases of selective deposition rightly (44%), where always saying “no selectivity” gets 25."], "doubts": ["Some of these results are doubtful; see the notes after them."], "binding": {"value": {"quantity": "adsorption energy, which is negative where it binds. With its sign turned it's the barrier to desorption, if none lies in the way of adsorption", "eV": {"r²SCAN+rVV10": -0.37, "optB88-vdW": -0.25, "rev-vdW-DF2": -0.22, "RPBE": 0.55}, "agreement": "The slab's 3 methods with dispersion agree on the sign, and span 0.15 eV, or 41% of r²SCAN+rVV10's value. RPBE, without dispersion, has the opposite sign to r²SCAN+rVV10."}, "held_by": "1 hydrogen bond between its H and the face's S", "shortest_distances_Å": {"its H to the face's S": 2.63}, "states": {"the surface alone": {"bonded_neighbours_Å": {"S247": "C246 1.87, Ru82 2.26, Ru86 2.34, Ru81 2.57", "H257": "C245 1.10"}, "bader_charges_e": {"S247": -0.35, "H257": -0.01}, "work_function_eV": 2.72, "dipole_e_Å": 2.09}, "the free molecule": {"bonded_neighbours_Å": {"O281": "H282 0.96, H283 0.96", "H282": "O281 0.96"}, "bader_charges_e": {"O281": -1.13, "H282": 0.57}, "homo_lumo_gap_eV": {"r²SCAN+rVV10": 7.22}}, "the bound molecule": {"bonded_neighbours_Å": {"S247": "C246 1.87, Ru82 2.27, Ru86 2.33, Ru81 2.58", "H257": "C245 1.09", "O281": "H283 0.97, H282 0.97", "H282": "O281 0.97"}, "bader_charges_e": {"S247": -0.37, "H257": 0.02, "O281": -1.19, "H282": 0.56, "sum over the atoms from the gas": -0.06}, "work_function_eV": 2.86, "dipole_e_Å": 1.96}}, "vibrations": {"method": "r²SCAN+rVV10, harmonic, with imaginary wavenumbers written as negative", "moving_atoms": "H2O", "zero_point_energy_less_the_reactants_eV": 0.06, "wavenumbers_per_cm": [3651, 3595, 1644, 499, 310, 221, 175, 164, 99]}, "positions_Å": "Ru81 10.80 3.10 12.33; Ru82 8.08 3.10 12.32; Ru86 9.45 5.46 12.57; C245 8.68 3.73 16.98; C246 8.25 4.43 15.70; S247 9.16 3.80 14.19; H257 8.39 2.67 16.94; O281 7.99 0.90 15.56; H282 7.87 1.63 14.92; H283 8.10 0.17 14.93"}, "reactions": [{"sort": "the group's replacement by the co-reactant", "equation": "C₆H₁₃S* + H₂O → HexSH + OH*", "reacting_bonds": {"where_the_path's_search_began": "at a Ru atom bonded to nine Ru and one S, for the second molecule that was tried", "bonds_to_form": ["H282–S207"], "bonds_to_break": ["O281–H282"], "pairs_that_the_search_drew_together": ["O281–Ru77"], "bonds_free_to_break_or_stay": ["S207–Ru76", "S207–Ru77", "S207–Ru97"]}, "outcome": "One saddle was found on the path. The product has a lower form, which a learned potential found and DFT relaxed, and the way to it wasn't calculated.", "doubts": ["Some of these results are doubtful; see the notes after them."], "values": [{"quantity": "barrier, from the bound molecule to the highest saddle", "eV": {"r²SCAN+rVV10": 1.41, "optB88-vdW": 1.27, "rev-vdW-DF2": 1.32, "RPBE": 1.36}, "agreement": "The slab's 3 methods with dispersion span 0.14 eV, or 10% of r²SCAN+rVV10's value."}, {"quantity": "energy of the highest saddle, from the reactants apart", "eV": {"r²SCAN+rVV10": 1.04, "optB88-vdW": 1.01, "rev-vdW-DF2": 1.1, "RPBE": 1.91}, "agreement": "The slab's 3 methods with dispersion agree on the sign, and span 0.09 eV, or 9% of r²SCAN+rVV10's value. RPBE, without dispersion, has the same sign as r²SCAN+rVV10."}, {"quantity": "reaction energy with all the products on the surface, from the reactants apart", "eV": {"r²SCAN+rVV10": 0.82, "optB88-vdW": 0.77, "rev-vdW-DF2": 0.88, "RPBE": 1.72}, "agreement": "The slab's 3 methods with dispersion agree on the sign, and span 0.11 eV, or 13% of r²SCAN+rVV10's value. RPBE, without dispersion, has the same sign as r²SCAN+rVV10."}, {"quantity": "reaction energy with the by-product in the gas, from the reactants apart", "eV": {"r²SCAN+rVV10": 2.58, "optB88-vdW": 2.72, "rev-vdW-DF2": 2.48, "RPBE": 0.6}, "agreement": "The slab's 3 methods with dispersion agree on the sign, and span 0.24 eV, or 9% of r²SCAN+rVV10's value. RPBE, without dispersion, has the same sign as r²SCAN+rVV10."}, {"quantity": "the same, with the product in its settled form", "eV": {"r²SCAN+rVV10": 2.25, "optB88-vdW": 2.42, "rev-vdW-DF2": 2.21, "RPBE": 0.91}, "agreement": "The slab's 3 methods with dispersion agree on the sign, and span 0.21 eV, or 9% of r²SCAN+rVV10's value. RPBE, without dispersion, has the same sign as r²SCAN+rVV10."}, {"quantity": "desorption energy of the by-product, which includes the surface's relaxation afterwards, with no barrier searched for", "eV": {"r²SCAN+rVV10": 1.76, "optB88-vdW": 1.94, "rev-vdW-DF2": 1.6, "RPBE": -1.12}, "agreement": "The slab's 3 methods with dispersion agree on the sign, and span 0.34 eV, or 19% of r²SCAN+rVV10's value. RPBE, without dispersion, has the opposite sign to r²SCAN+rVV10."}], "states": [{"state": "the path's start", "is": "a minimum", "energy_eV": 0.38, "lengths_Å": {"H282–S207": 2.25, "O281–H282": 0.98, "O281–Ru77": 2.33, "S207–Ru76": 2.33, "S207–Ru77": 3.35, "S207–Ru97": 2.56}}, {"state": "the saddle", "is": "a saddle", "energy_eV": 1.04, "lengths_Å": {"H282–S207": 1.53, "O281–H282": 1.32, "O281–Ru77": 2.18, "S207–Ru76": 2.4, "S207–Ru77": 3.33, "S207–Ru97": 2.94}, "angles_deg": {"O281–H282–S207": 163, "Ru76–S207–H282": 100, "Ru77–S207–H282": 48, "Ru97–S207–H282": 66}, "imaginary_wavenumber_per_cm": 740, "bonded_neighbours_Å": {"Ru76": "S207 2.40, 9 Ru at 2.58 to 2.75", "Ru77": "O281 2.18, 9 Ru at 2.52 to 2.74", "Ru97": "9 Ru at 2.53 to 2.73", "S207": "H282 1.53, C206 1.85, Ru76 2.40", "O281": "H283 0.97, Ru77 2.18, Ru98 2.28", "H282": "S207 1.53"}, "bader_charges_e": {"Ru76": 0.08, "Ru77": 0.17, "Ru97": 0.02, "S207": -0.34, "O281": -1.14, "H282": 0.38}, "work_function_eV": 2.72, "dipole_e_Å": 2.09, "other_bonds_since_the_reactants": "Ru98–O281 formed"}, {"state": "the path's end", "is": "a minimum", "energy_eV": 0.82, "lengths_Å": {"H282–S207": 1.37, "O281–H282": 2.41, "O281–Ru77": 2.13, "S207–Ru76": 2.35, "S207–Ru77": 3.44, "S207–Ru97": 3.06}, "bonded_neighbours_Å": {"Ru76": "S207 2.35, 9 Ru at 2.58 to 2.74", "Ru77": "O281 2.13, 9 Ru at 2.54 to 2.74", "Ru97": "9 Ru at 2.53 to 2.73", "S207": "H282 1.37, C206 1.83, Ru76 2.35", "O281": "H283 0.97, Ru77 2.13, Ru98 2.15", "H282": "S207 1.37"}, "bader_charges_e": {"Ru76": 0.05, "Ru77": 0.21, "Ru97": 0.01, "S207": 0.0, "O281": -1.1, "H282": -0.01}, "work_function_eV": 2.7, "dipole_e_Å": 2.11, "other_bonds_since_the_reactants": "Ru98–O281 formed"}, {"state": "the surface after the step", "is": "a minimum", "lengths_Å": {"O281–Ru77": 2.1}, "bonded_neighbours_Å": {"Ru76": "9 Ru at 2.54 to 2.71", "Ru77": "O281 2.10, 9 Ru at 2.54 to 2.75", "Ru97": "9 Ru at 2.52 to 2.72", "O281": "H283 0.97, Ru77 2.10, Ru98 2.15"}, "bader_charges_e": {"Ru76": -0.02, "Ru77": 0.21, "Ru97": 0.01, "O281": -1.09}, "work_function_eV": 2.78, "dipole_e_Å": 2.04, "other_bonds_since_the_reactants": "Ru98–O281 formed"}, {"state": "the leaving gas", "is": "a molecule of C₆H₁₄S", "lengths_Å": {"H282–S207": 1.34}, "bonded_neighbours_Å": {"S207": "H282 1.34, C206 1.82", "H282": "S207 1.34"}, "bader_charges_e": {"S207": 0.0, "H282": -0.06}, "homo_lumo_gap_eV": {"r²SCAN+rVV10": 5.36}}, {"state": "the settled product", "bonded_neighbours_Å": {"Ru76": "O281 2.19, 9 Ru at 2.56 to 2.75", "Ru77": "9 Ru at 2.53 to 2.71", "Ru97": "O281 2.17, 9 Ru at 2.56 to 2.76", "O281": "H283 0.97, Ru97 2.17, Ru76 2.19"}, "bader_charges_e": {"Ru76": 0.19, "Ru77": 0.01, "Ru97": 0.19, "O281": -1.11}, "work_function_eV": 2.8, "dipole_e_Å": 2.02}], "vibrations_at_its_top": {"method": "r²SCAN+rVV10, harmonic, with imaginary wavenumbers written as negative", "moving_atoms": "C6H15OS", "zero_point_energy_less_the_reactants_eV": -0.07, "wavenumbers_per_cm": [3636, 3098, 3086, 3071, 3047, 3039, 3028, 3013, 3004, 2998, 2997, 2992, 2974, 2967, 1496, 1488, 1487, 1475, 1465, 1460, 1455, 1397, 1383, 1370, 1332, 1327, 1321, 1307, 1297, 1261, 1249, 1200, 1190, 1127, 1076, 1068, 1047, 1024, 1020, 1007, 966, 898, 872, 790, 740, 734, 727, 673, 574, 512, 454, 433, 361, 302, 269, 255, 224, 183, 164, 152, 148, 128, 103, 94, 90, 80, 54, 40, -738]}, "positions_Å": {"the saddle": "Ru76 12.09 0.78 12.35; Ru77 9.40 0.74 12.25; Ru97 10.83 -1.59 12.27; Ru98 8.15 -1.53 12.49; C201 10.67 -0.08 22.24; C202 10.40 0.78 21.01; C203 10.90 0.14 19.73; C204 10.72 1.01 18.49; C205 11.18 0.29 17.23; C206 11.26 1.15 15.99; S207 11.66 0.01 14.59; H208 10.29 0.38 23.15; H209 11.75 -0.25 22.37; H210 10.20 -1.07 22.15; H211 10.87 1.76 21.14; H212 9.33 0.97 20.92; H213 11.97 -0.10 19.84; H214 10.40 -0.83 19.58; H215 11.29 1.94 18.62; H216 9.67 1.30 18.39; H217 10.50 -0.56 17.04; H218 12.16 -0.17 17.40; H219 10.32 1.67 15.76; H220 12.05 1.90 16.05; O281 8.88 -0.17 14.16; H282 10.16 -0.23 14.51; H283 8.23 0.41 14.59", "the surface after the step": "Ru76 12.11 0.79 12.28; Ru77 9.45 0.71 12.31; Ru97 10.85 -1.56 12.28; Ru98 8.15 -1.50 12.52; O281 8.89 -0.24 14.10; H283 8.13 0.27 14.44"}, "notes_on_the_results": {"doubts": ["The path's start lies 0.75 eV above the adsorbed complex. No path up to it was converged, so a higher saddle may lie there."]}}], "notes_on_the_results": {"doubts": ["The layer is crowded, in that its weakest molecule gains 0.8 eV less than a lone one in r²SCAN+rVV10. Any one molecule's loss can relieve that, so a fast loss may only thin the layer."]}, "run_times": ["r²SCAN+rVV10 relaxation, with the learned potential PET-MAD choosing the steps, 7 runs (262 to 283 atoms): 282 to 1,128 s each on 16 vCPUs (AMD EPYC, Intel Xeon).", "a run of the DFT code that needed more memory, 12 runs (262 to 283 atoms): 812 to 1,865 s each on 16 vCPUs (AMD EPYC, Intel Xeon).", "r²SCAN+rVV10 single point, with a search for lower electronic states, 10 runs (262 to 283 atoms): 1,141 to 7,335 s each on 32 vCPUs (AMD EPYC, Intel Xeon).", "r²SCAN+rVV10 relaxation of a molecule in the DFT code, with the learned potential PET-MAD choosing the steps, 2 runs (3 to 21 atoms): 14 to 118 s each on 8 vCPUs (AMD EPYC, Intel Xeon).", "r²SCAN+rVV10 single point of a molecule in the DFT code, with a search for lower electronic states, 2 runs (3 to 21 atoms): 15 to 66 s each on 8 vCPUs (AMD EPYC, Intel Xeon).", "search for the step's paths with the learned potential PET-MAD and D3(BJ) (283 atoms): 8,104 s on 32 vCPUs (Intel Xeon).", "r²SCAN+rVV10 search for saddles and their ends in the DFT code, with the learned potential PET-MAD choosing the steps (283 atoms): 9,388 s on 16 vCPUs (Intel Xeon).", "anneals by molecular dynamics, and relaxations with a learned potential, and not DFT (262 atoms): 96 s on one shared H100.", "rev-vdW-DF2 single point, with a search for lower electronic states, 2 runs (262 to 280 atoms): 1,518 to 2,742 s each on 16 vCPUs (AMD EPYC, Intel Xeon).", "optB88-vdW single point, with a search for lower electronic states, 2 runs (262 to 280 atoms): 1,133 to 1,881 s each on 16 vCPUs (AMD EPYC, Intel Xeon).", "RPBE single point, with a search for lower electronic states, 2 runs (262 to 280 atoms): 1,232 to 1,319 s each on 16 vCPUs (AMD EPYC, Intel Xeon).", "rev-vdW-DF2 single point of a molecule in the DFT code, with a search for lower electronic states, 2 runs (3 to 21 atoms): 9 to 65 s each on 8 vCPUs (AMD EPYC, Intel Xeon).", "optB88-vdW single point of a molecule in the DFT code, with a search for lower electronic states, 2 runs (3 to 21 atoms): 16 to 57 s each on 8 vCPUs (AMD EPYC, Intel Xeon).", "RPBE single point of a molecule in the DFT code, with a search for lower electronic states, 2 runs (3 to 21 atoms): 6 to 37 s each on 8 vCPUs (AMD EPYC, Intel Xeon).", "rev-vdW-DF2 single points on 4 structures in the DFT code, with a search for lower electronic states (283 atoms): 2,978 s on 32 vCPUs (AMD EPYC).", "optB88-vdW single points on 4 structures in the DFT code, with a search for lower electronic states (283 atoms): 2,509 s on 32 vCPUs (AMD EPYC).", "RPBE single points on 4 structures in the DFT code, with a search for lower electronic states (283 atoms): 5,252 s on 16 vCPUs (AMD EPYC).", "r²SCAN+rVV10 force constants by finite differences in the DFT code, 8 runs (262 to 283 atoms): 4,058 to 22,788 s each on 16 vCPUs (AMD EPYC, Intel Xeon).", "r²SCAN+rVV10 force constants by finite differences in the DFT code, 2 runs (3 to 21 atoms): 57 to 1,360 s each on 8 vCPUs (AMD EPYC, Intel Xeon)."]}